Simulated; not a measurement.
{"formula": "Ba3PbF8", "space_group": "I4/mmm", "property": "orbital make-up of the electronic states", "method": {"name": "r²SCAN, with Löwdin's projections of the states", "program": "our DFT code", "known_error": "In our tests on 61 crystals, our DFT code and VASP agreed within 0.05 eV on a centre and 1 point on a share nine times in ten, but another choice of orbitals often changes a share by 10 to 60% of itself, and typically moves a centre by 0.1 eV, or by 0.3 for an early metal's d and 0.7 for a metal's p."}, "notes": ["Our DFT code projects the states on free atoms' orbitals, made orthogonal by Löwdin's method, and our own script averages over energy, so counts and shares are approximate.", "A shell's centre is the mean energy of the middle 80% of its filled states, over all its element's atoms, and its marks are the means around their 10% and 90% points. Its count includes its share of the bonds, so a formally empty shell has one too.", "What a shell has below the lowest energy that is counted, as in the 2s bands of N, O and F, is left out, so its count can be short.", "Energies are from the valence-band top, and states are counted down to −12 eV, or −17 for Ba 5p and Pb 6s. A shell may have gaps between its marks, so its centre is a mean and needn't be a level. Weight in a distant band can pull a mark far out, and the centre too.", "The shares of the highest filled and the lowest empty state are means over any states that are degenerate with them. Those within 0.3 eV can differ, since a flatter band nearby can outweigh that state.", "The rest of the states lies in shells that aren't named, such as most elements' outer s, or in no orbital, as between the atoms. Most metals' empty p shells aren't projected on, so their neighbours' counts and shares take in part of that weight.", "The empty d shell of Ba is projected on for the shares, and not for the counts.", "The d shell of Ba is wide enough to take in part of the neighbours' states, so its weight in the filled states can be too high.", "These states are calculated without spin–orbit coupling, which would split Ba 5p and Pb 6p.", "The remaining notes are on the crystal's structure and ground state.", "Without spin–orbit coupling, the gap in r²SCAN of a halide of Tl or Pb is typically about 10% too narrow.", "With spin–orbit coupling a gap in r²SCAN is usually too narrow, so it needn't be nearer the real one than the gap without."], "structure": {"cell": {"a": 6.127, "c": 12.241}, "sites": [["Ba", "2a", 0, 0, 0], ["Ba", "4d", 0, 0.5, 0.25], ["Pb", "2b", 0, 0, 0.5], ["F", "16m", 0.2444, 0.2444, 0.3775]], "relaxed_in": "r²SCAN", "starting_structure": "a calculated one, made by putting other elements into a structure from the Materials Project or the Crystallography Open Database and relaxing it with the learned potential PET-OMat"}, "values": {"filled_shells": {"Ba 5p": {"electrons_per_atom": 5.9, "centre_eV": -9.28, "lower_mark_eV": -9.4, "upper_mark_eV": -7.9}, "Pb 6s": {"electrons_per_atom": 1.9, "centre_eV": -4.21, "lower_mark_eV": -5.7, "upper_mark_eV": -0.1}, "Pb 6p": {"electrons_per_atom": 0.7, "centre_eV": -2.78, "lower_mark_eV": -2.9, "upper_mark_eV": -2.3}, "F 2p": {"electrons_per_atom": 5.8, "centre_eV": -1.91, "lower_mark_eV": -2.9, "upper_mark_eV": -1.3}}, "shares_within_0.3_eV_of_the_valence_band_top_percent": {"F 2p": 66, "Pb 6s": 30, "Ba 5d": 1, "the rest": 2}, "shares_within_0.3_eV_of_the_conduction_band_bottom_percent": {"Pb 6p": 47, "Ba 5d": 17, "F 2p": 8, "the rest": 27}, "shares_of_the_highest_filled_state_percent": {"F 2p": 69, "Pb 6s": 29, "Ba 5d": 1, "the rest": 1}, "shares_of_the_lowest_empty_state_percent": {"Pb 6p": 42, "Ba 5d": 17, "F 2p": 8, "the rest": 32}}, "ground_state": {"method": "r²SCAN", "program": "our DFT code", "energy_above_hull_meV_per_atom": 5, "magnetic_order": "none"}, "notes_on_the_results": {"notes": ["The highest energy at which Ba 5p holds most of the states is −8.96 eV, and the next band begins 3.15 eV above that."]}, "run_times": {"this_property": ["Our DFT code, r²SCAN single point with density of states, 2 runs (12 atoms, 5×5×5 k-mesh, 10×10×10 k-mesh for the density of states): 11 s each on 16 vCPUs (AMD EPYC).", "Of these, the runs added for the analysis of the shells (methods run: r²SCAN) used 2.9 vCPU-minutes.", "Of these, the runs added for the analysis of the band edges (methods run: r²SCAN) used 2.9 vCPU-minutes.", "A calculation may also rest on runs that weren't added for it."]}}